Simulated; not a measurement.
{"formula": "Mn2B", "space_group": "I4/mcm", "property": "relaxed structure and ground state", "method": {"name": "r²SCAN+D4", "program": "dft", "in_general": "The crystal is relaxed with density functional theory in a plane-wave PAW code, using r²SCAN+D4, with spin. That is r²SCAN, a meta-GGA functional, with the D4 correction for dispersion forces. DFT starts from a learned potential's guess (PET-MAD or PET-OMat) where that lies near the starting structure, and from the starting structure too where the guess goes far. A few collinear magnetic orders are tried wherever a moment survives, and the relaxation keeps the starting symmetry unless such an order lowers it. All this is at 0 K, for perfectly ordered crystals, without zero-point energy, spin–orbit coupling or a Hubbard U. D4 adds an attraction between pairs of atoms, whose strength goes by their elements, their numbers of neighbours and their estimated charges, and a term for triples. For many elements the pairs' strength can change abruptly with the number of neighbours, which put steps of up to 40 meV per atom in the energies of their measured crystals as we scaled the cells. Such steps turned up with Be, Na, Mg, K, Ca, Cr, Mn, Fe, Co, Ni, Rb, Sr, Tc, Ru, Pd, In, Sn, Cs, Ba, Eu, Re, Os, Tl and Pb, though seldom with some of them. Smaller ones, of up to about 7 meV per atom, also turned up with some of the other elements, most often Mo and W.", "caveats": ["In our tests, without D4, r²SCAN made most magnetic metals' net moments too large, a few by over half. A weak moment can be several times too large, and even a large one may not be real."]}, "notes": ["In our tests, without D4, r²SCAN made most magnetic metals' net moments too large, a few by over half. A weak moment can be several times too large, and even a large one may not be real.", "The dispersion term of r²SCAN+D4 can change abruptly with an atom's number of neighbours. As we scaled measured crystals' cells, this put steps of up to 36 meV per atom in the energies of some with Mn. We didn't check this crystal or its elements' references for such a step. One could make its cell and energy wrong."], "structure": {"cell": {"a": 5.081, "c": 4.214}, "sites": [["Mn", "8h", 0.1624, 0.6624, 0], ["B", "4a", 0, 0, 0.25]], "relaxed_in": "r²SCAN+D4", "starting_structure": "a measured one from the Crystallography Open Database", "before_relaxation": {"space_group": "I4/mcm", "cell": {"a": 5.148, "c": 4.208}, "sites": [["Mn", "8h", 0.163, 0.663, 0], ["B", "4a", 0, 0, 0.25]]}}, "values": {"volume_Å3_per_atom": 9.07, "density_g_per_cm3": 7.37, "formation_energy_eV_per_atom": -0.315, "band_gap_eV": 0.0, "magnetic_order": "ferrimagnetic", "net_spin_moment_μB_per_formula_unit": 0.07, "largest_atomic_spin_moment_μB": 2.57}, "measured": ["Measured at an unlisted temperature: a = 5.148 Å and c = 4.208 Å (Acta Chemica Scandinavica, 1950; COD 1511237). The relaxed volume is 2.5% smaller. In the measured cell, the relaxed fractional coordinates put every atom within 0.01 Å of its measured place."], "notes_on_the_results": {"notes": ["Relaxed Mn₂B: space group I4/mcm, 6 atoms in the primitive cell, 9.07 Å³ per atom, 7.37 g/cm³", "Neighbours: Mn has 4 B at 2.18 Å and 11 Mn at 2.33 to 2.69 Å. B has 2 B at 2.11 Å and 8 Mn at 2.18 Å.", "Formation energy: −0.315 eV per atom, from antiferromagnetic δ-Mn (space group Im-3m, not its usual form) and α-rhombohedral B (space group R-3m).", "Magnetism: ferrimagnetic, with a net moment of 0.07 μB per formula unit (μ₀M = 0.031 T). Spins are opposed in all of the Mn–Mn pairs at 2.33 Å and in all at 2.45 Å. The moments within atomic spheres, whose radii are about 0.4 of each atom's shortest bond and so grow with it, are Mn 2.47, 0.13 and −2.57 μB.", "This is the lowest state found from 17 collinear starts. On the structure relaxed from parallel spins, rougher runs with fewer k-points give the states these energies in meV per magnetic atom, by the share of Mn–Mn pairs that are opposed: half at 2.39 Å, half at 2.41 Å and half at 2.68 Å, −249; all at 2.39 Å, all at 2.41 Å and half at 2.68 Å (2.0 μB on Mn), −206; all at 2.39 Å, half at 2.41 Å and half at 2.68 Å (1.9 μB on Mn), −89; all at 2.39 Å, none at 2.41 Å and half at 2.68 Å (1.8 μB on Mn), −89; parallel (1.8 μB on Mn), 0. The order that ends lowest has all at 2.39 Å and all at 2.41 Å opposed. With each relaxed and with the full k-points, this state lies 281 meV per magnetic atom below parallel spins. The list leaves out further states, from +1.7 up. The atoms that count as magnetic here are half of the Mn.", "This order strains the crystal by up to 1.0% and shifts atoms by up to 0.01 Å, which is averaged out in the structure above.", "Band gap (r²SCAN+D4): none, so it is a metal. The density of states at the Fermi level, averaged over about 0.1 eV, is 0.30 per eV per atom. Its spin polarisation is 40%, in favour of the minority spin."], "on_the_method": {"caveats": ["Its ground state is ferrimagnetic by opposed spins, unequal in size or number, on sites that are all alike in the starting structure."]}}, "run_times": {"this_calculation": ["r²SCAN+D4 single point, 23 runs: from 4 s (6 atoms, 9×9×9 k-mesh, light settings) to 32 s (6 atoms, 12×12×12 k-mesh, spin-polarised) on 4 vCPUs (AMD EPYC), summing to 3.5 min.", "r²SCAN+D4 single point (12 atoms, 384 k-points, spin-polarised, light settings): 6 s on 16 vCPUs (AMD EPYC).", "r²SCAN+D4 relaxation (6 atoms, 9×9×9 k-mesh, spin-polarised, 13 steps): 17 s on 4 vCPUs (AMD EPYC).", "r²SCAN+D4 relaxation, 4 runs (spin-polarised): from 6 s (12 atoms, 300 k-points, 7 steps) to 42 s (6 atoms, 9×9×9 k-mesh, 8 steps) on 16 vCPUs, summing to 79 s.", "r²SCAN+D4 single point (6 atoms, 192 k-points, spin-polarised): 41 s on 4 vCPUs (AMD EPYC).", "r²SCAN+D4 single point with band energies (6 atoms, 12×12×12 k-mesh, bands at 621 k-points, spin-polarised): 28 s on 16 vCPUs (AMD EPYC).", "Together these used 48 vCPU-minutes."]}}